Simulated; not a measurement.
{"formula": "C9H10BF3N3P", "space_group": "P2_1", "property": "band gap under pressure", "method": {"name": "r²SCAN+rVV10, from cells of slightly less and more volume with the shape and atoms relaxed, at 0 K", "program": "dft", "known_error": "In our tests of r²SCAN on nine mostly stiff crystals without moments, the gap's dE/d ln V was on average 1.0 eV from the measured one and its dE/dP 7 meV per GPa, though a soft crystal's error per GPa can be many times that."}, "notes": ["Its molecules, chains or layers are only weakly bound to one another, so the modulus, and any slope per GPa, is rough.", "The remaining notes are on the crystal's structure and ground state.", "In a crystal of molecules, the gap in r²SCAN+rVV10 was typically 35 to 45% narrower than by G₀W₀ in our tests."], "caution": "The crystal's structure or ground state is in some doubt; see the notes after the results.", "structure": {"cell": {"a": 5.476, "b": 8.464, "c": 11.784, "beta": 94.47}, "sites": [["C", "2a", 0.0086, 0, 0.4734], ["C", "2a", 0.0841, 0.0906, 0.3834], ["C", "2a", 0.0834, 0.1749, 0.8468], ["C", "2a", 0.0697, 0.5945, 0.7277], ["C", "2a", 0.1506, 0.9931, 0.576], ["C", "2a", 0.3018, 0.176, 0.3979], ["C", "2a", 0.3696, 0.0773, 0.5899], ["C", "2a", 0.444, 0.1695, 0.5013], ["C", "2a", 0.4725, 0.2122, 0.9685], ["H", "2a", -0.0138, 0.6674, 0.7904], ["H", "2a", 0.1615, 0.4339, 0.5371], ["H", "2a", 0.091, 0.9233, 0.6457], ["H", "2a", 0.3573, 0.2494, 0.3288], ["H", "2a", 0.2535, 0.64, 0.7185], ["H", "2a", 0.3967, 0.2061, 0.0511], ["H", "2a", 0.3813, 0.7989, 0.0288], ["H", "2a", 0.3873, 0.7368, 0.4878], ["H", "2a", 0.5196, 0.5699, 0.3297], ["H", "2a", 0.4639, 0.5961, 0.056], ["B", "2a", -0.0527, 0.4906, 0.1176], ["P", "2a", 0.1047, 0.7823, 0.2468], ["N", "2a", 0.1002, 0.4339, 0.7748], ["N", "2a", 0.2786, 0.2637, 0.8841], ["N", "2a", 0.2924, 0.4089, 0.845], ["F", "2a", -0.0617, 0.4754, 0.9988], ["F", "2a", 0.2436, 0.9023, 0.8407], ["F", "2a", 0.1737, 0.4351, 0.1667]], "relaxed_in": "r²SCAN+rVV10", "starting_structure": "a measured one from the Crystallography Open Database"}, "values": {"gap_slope_with_pressure_meV_per_GPa": -195, "gap_slope_with_log_volume_eV": 2.26, "least_direct_gap_slope_with_log_volume_eV": 2.16, "hydrostatic_bulk_modulus_GPa": 11.6}, "ground_state": {"method": "r²SCAN+rVV10", "program": "dft", "energy_above_hull_meV_per_atom": 285, "band_gap_eV": 3.36, "magnetic_order": "none"}, "notes_on_the_results": {"notes": ["With 2% less and more volume (steps of 0.02 in ln V), and the shape and atoms relaxed, the pressure changes by +0.25 and −0.21 GPa, which is a bulk modulus of 11.6 GPa. Each 1% of volume changes a by 0.73%, b by 0.04% and c by 0.25%, and the angles too.", "The r²SCAN+rVV10 gap changes by −46 meV when squeezed and by +44 meV when stretched, so dE/d ln V is 2.26 eV and dE/dP is −195.0 meV per GPa.", "The least direct gap changes by −44 meV when squeezed and by +42 meV when stretched, so its dE/d ln V is 2.16 eV and its dE/dP is −186.5 meV per GPa.", "The remaining notes are on the crystal's structure and ground state.", "The crystal's relaxation moved far from the starting structure.", "Its volume ends 6% smaller than in the measured structure from which it began. The calculation leaves out thermal and zero-point expansion."]}, "run_times": {"this_property": ["r²SCAN+rVV10 relaxation in a fixed cell, 7 runs (54 atoms, 72 k-points): from 29 s (1 step) to 3.5 min (10 steps) on 16 vCPUs (Intel Xeon), summing to 14 min.", "r²SCAN+rVV10 single point with band energies, 3 runs (54 atoms, bands at 29 k-points): from 14 s to 28 s (both of those: 24 k-points) on 16 vCPUs (Intel Xeon), summing to 67 s.", "Together these used 4.0 vCPU-hours."]}}